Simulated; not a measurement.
{"material": "amorphous Ta₀.₇Ca₀.₃O₂.₀₅ on 4H-SiC", "family": "amorphous insulators on GaN and silicon carbide", "design": {"channel": "4H-SiC", "host": "Ta", "guest": "Ca", "share": 0.3, "nitrogen": 0}, "what": "one periodic stack of amorphous Ta₀.₇Ca₀.₃O₂.₀₅ and 4H-SiC(0001), with two interfaces", "formula": "Ca9Ta22C120H24O76Si120", "method": "Quenched from the melt with the learned potential PET-MAD, and partly relaxed in r²SCAN with the channel's inner planes held. The barriers use this stack's line-up, HSE06 edges for the channel, and dielectric-dependent PBE0 edges for the vibrating glass. The channel is two mirrored halves, whose backs are capped with hydrogen and face each other across a gap.", "check_against_measurements": {"summary": "Barriers for holes were compared with 18 photoemission values from three groups, mostly of simple oxides on GaN. A change of insulator within one group's values was 0.63 eV off, against 1.03 eV for predicting no change, but among the metal oxides alone it was hardly better than predicting no change. Barriers for electrons failed the same check (1.6 eV off, no better than no change), and oxynitrides, the interface's own dipole and the other properties are unchecked.", "properties": {"barrier for holes": {"bar": "missed, with an error in a change of 0.63 eV, where 0.5 was allowed and predicting no change gives 1.03", "least_change_taken_as_resolved": "0.65 eV"}}, "failed": {"barrier for electrons": "an error in a change of 1.63 eV, against a bar of 0.50 and 1.60 for predicting no change"}}, "known_limit": "Against 12 measured cases on GaN and SiC, ten of this method's conduction edges were within about 0.8 eV, as often high as low. MgO's was about 3 eV too low, and that of an oxide of Al and Ti 1.5 eV too high. So a change in the barrier for electrons between insulators was no better than predicting none.", "caveats": ["By our own rule, a cell is partly crystallised if its cations' strongest Bragg peak is over half a perfect crystal's. Glassy ones have 0.15 to 0.4 of it, and some lie between.", "The hybrid's gaps of these glasses can miss those of real films by about 2 eV either way. Silica's is 9.9 eV against a measured 8.9 (Afanas'ev and Stesmans, 2000), and MgO's barriers on GaN are 2.3 eV for holes and 0.1 for electrons, against a measured 1.2 and 2.8 (Supardan and colleagues, 2019)."], "quench_ps": 14.1, "partly_crystallised": false, "strongest_bragg_peak_of_the_cations": 0.234, "barriers_ev": {"electrons": 0.423, "holes": 2.463}, "r2scan_gap_at_one_k_point_ev": 2.494, "largest_force_left_ev_angstrom": 0.581, "structure_from_learned_potential": {"lattice_angstrom": [[9.228, 5.328, 0.0], [-9.228, 5.328, 0.0], [0.0, 0.0, 46.21]], "sites_fractional": [["Si", 0.999, 0.5021, 0.593], ["Si", 0.1637, 0.8371, 0.5924], ["Si", 0.999, 0.0016, 0.5918], ["Si", 0.1658, 0.3364, 0.5932], ["Si", 0.327, 0.6668, 0.5946], ["Si", 0.334, 0.1679, 0.5935], ["Si", 0.4999, 0.5033, 0.5941], ["Si", 0.6664, 0.8348, 0.5924], ["Si", 0.4972, 0.9992, 0.5925], ["Si", 0.6632, 0.3303, 0.5942], ["Si", 0.8292, 0.6706, 0.5941], ["Si", 0.8353, 0.1689, 0.5921], ["C", 0.1644, 0.6699, 0.5796], ["C", 0.3324, 0.0016, 0.579], ["C", 0.1674, 0.169, 0.5798], ["C", 0.3313, 0.5026, 0.5801], ["C", 0.4968, 0.8319, 0.5803], ["C", 0.4992, 0.3339, 0.58], ["C", 0.6653, 0.6687, 0.579], ["C", 0.8331, 0.0013, 0.5787], ["C", 0.666, 0.166, 0.5796], ["C", 0.8299, 0.501, 0.5813], ["C", 0.9969, 0.8342, 0.579], ["C", 0.0001, 0.3362, 0.5788], ["Si", 0.1665, 0.6672, 0.5388], ["Si", 0.3332, 0.0005, 0.5384], ["Si", 0.1672, 0.1674, 0.5387], ["Si", 0.3329, 0.5006, 0.5391], ["Si", 0.499, 0.8324, 0.5389], ["Si", 0.4998, 0.3333, 0.5391], ["Si", 0.6664, 0.6668, 0.5386], ["Si", 0.8333, 0.0, 0.5382], ["Si", 0.6665, 0.1667, 0.5387], ["Si", 0.8322, 0.5001, 0.5394], ["Si", 0.9991, 0.8331, 0.5384], ["Si", 0.0003, 0.3341, 0.5384], ["C", 0.1667, 0.5, 0.525], ["C", 0.3333, 0.8333, 0.525], ["C", 0.1667, 1.0, 0.525], ["C", 0.3333, 0.3333, 0.525], ["C", 0.5, 0.6667, 0.525], ["C", 0.5, 0.1667, 0.525], ["C", 0.6667, 0.5, 0.525], ["C", 0.8333, 0.8333, 0.525], ["C", 0.6667, 1.0, 0.525], ["C", 0.8333, 0.3333, 0.525], ["C", 0.0, 0.6667, 0.525], ["C", 0.0, 0.1667, 0.525], ["Si", 0.1667, 0.5, 0.4841], ["Si", 0.3333, 0.8333, 0.4841], ["Si", 0.1667, 1.0, 0.4841], ["Si", 0.3333, 0.3333, 0.4841], ["Si", 0.5, 0.6667, 0.4841], ["Si", 0.5, 0.1667, 0.4841], ["Si", 0.6667, 0.5, 0.4841], ["Si", 0.8333, 0.8333, 0.4841], ["Si", 0.6667, 1.0, 0.4841], ["Si", 0.8333, 0.3333, 0.4841], ["Si", 0.0, 0.6667, 0.4841], ["Si", 0.0, 0.1667, 0.4841], ["C", 0.1667, 0.6667, 0.4704], ["C", 0.3333, 0.0, 0.4704], ["C", 0.1667, 0.1667, 0.4704], ["C", 0.3333, 0.5, 0.4704], ["C", 0.5, 0.8333, 0.4704], ["C", 0.5, 0.3333, 0.4704], ["C", 0.6667, 0.6667, 0.4704], ["C", 0.8333, 0.0, 0.4704], ["C", 0.6667, 0.1667, 0.4704], ["C", 0.8333, 0.5, 0.4704], ["C", 0.0, 0.8333, 0.4704], ["C", 0.0, 0.3333, 0.4704], ["Si", 0.1667, 0.6667, 0.4296], ["Si", 0.3333, 0.0, 0.4296], ["Si", 0.1667, 0.1667, 0.4296], ["Si", 0.3333, 0.5, 0.4296], ["Si", 0.5, 0.8333, 0.4296], ["Si", 0.5, 0.3333, 0.4296], ["Si", 0.6667, 0.6667, 0.4296], ["Si", 0.8333, 0.0, 0.4296], ["Si", 0.6667, 0.1667, 0.4296], ["Si", 0.8333, 0.5, 0.4296], ["Si", 0.0, 0.8333, 0.4296], ["Si", 0.0, 0.3333, 0.4296], ["C", 1.0, 0.5, 0.4161], ["C", 0.1667, 0.8333, 0.4161], ["C", 0.0, 0.0, 0.4161], ["C", 0.1667, 0.3333, 0.4161], ["C", 0.3333, 0.6667, 0.4161], ["C", 0.3333, 0.1667, 0.4161], ["C", 0.5, 0.5, 0.4161], ["C", 0.6667, 0.8333, 0.4161], ["C", 0.5, 1.0, 0.4161], ["C", 0.6667, 0.3333, 0.4161], ["C", 0.8333, 0.6667, 0.4161], ["C", 0.8333, 0.1667, 0.4161], ["Si", 1.0, 0.5, 0.3751], ["Si", 0.1667, 0.8333, 0.3751], ["Si", 0.0, 0.0, 0.3751], ["Si", 0.1667, 0.3333, 0.3751], ["Si", 0.3333, 0.6667, 0.3751], ["Si", 0.3333, 0.1667, 0.3751], ["Si", 0.5, 0.5, 0.3751], ["Si", 0.6667, 0.8333, 0.3751], ["Si", 0.5, 1.0, 0.3751], ["Si", 0.6667, 0.3333, 0.3751], ["Si", 0.8333, 0.6667, 0.3751], ["Si", 0.8333, 0.1667, 0.3751], ["C", 0.1667, 0.6667, 0.3614], ["C", 0.3333, 0.0, 0.3614], ["C", 0.1667, 0.1667, 0.3614], ["C", 0.3333, 0.5, 0.3614], ["C", 0.5, 0.8333, 0.3614], ["C", 0.5, 0.3333, 0.3614], ["C", 0.6667, 0.6667, 0.3614], ["C", 0.8333, 0.0, 0.3614], ["C", 0.6667, 0.1667, 0.3614], ["C", 0.8333, 0.5, 0.3614], ["C", 0.0, 0.8333, 0.3614], ["C", 0.0, 0.3333, 0.3614], ["H", 0.1667, 0.6667, 0.3383], ["H", 0.3333, 0.0, 0.3383], ["H", 0.1667, 0.1667, 0.3383], ["H", 0.3333, 0.5, 0.3383], ["H", 0.5, 0.8333, 0.3383], ["H", 0.5, 0.3333, 0.3383], ["H", 0.6667, 0.6667, 0.3383], ["H", 0.8333, 0.0, 0.3383], ["H", 0.6667, 0.1667, 0.3383], ["H", 0.8333, 0.5, 0.3383], ["H", 0.0, 0.8333, 0.3383], ["H", 0.0, 0.3333, 0.3383], ["Si", 0.9987, 0.5058, 0.9977], ["Si", 0.1692, 0.84, 0.9988], ["Si", 0.0065, 0.0096, 0.998], ["Si", 0.1653, 0.3358, 0.001], ["Si", 0.3391, 0.6649, 0.9975], ["Si", 0.3353, 0.174, 0.0016], ["Si", 0.5057, 0.5016, 0.0033], ["Si", 0.6664, 0.8294, 0.9988], ["Si", 0.5035, 0.0074, 0.9995], ["Si", 0.6699, 0.3395, 0.0018], ["Si", 0.8356, 0.6715, 0.003], ["Si", 0.8315, 0.1683, 0.9988], ["C", 0.1711, 0.6701, 0.0109], ["C", 0.3355, 0.0044, 0.013], ["C", 0.1675, 0.1707, 0.0146], ["C", 0.3349, 0.5013, 0.014], ["C", 0.501, 0.8358, 0.0118], ["C", 0.5029, 0.3344, 0.0154], ["C", 0.669, 0.6706, 0.0158], ["C", 0.834, 0.0012, 0.0117], ["C", 0.6688, 0.1707, 0.0141], ["C", 0.8364, 0.5041, 0.0147], ["C", 0.0043, 0.841, 0.0133], ["C", 0.9978, 0.337, 0.0125], ["Si", 0.1677, 0.6671, 0.0533], ["Si", 0.3335, 0.0004, 0.0542], ["Si", 0.1662, 0.1669, 0.0548], ["Si", 0.3332, 0.5005, 0.0546], ["Si", 0.4999, 0.8335, 0.0536], ["Si", 0.5004, 0.3331, 0.0554], ["Si", 0.6672, 0.6679, 0.0555], ["Si", 0.8335, 0.0001, 0.0535], ["Si", 0.6673, 0.1672, 0.0546], ["Si", 0.8342, 0.5003, 0.0549], ["Si", 0.0013, 0.8355, 0.0542], ["Si", 0.999, 0.334, 0.0538], ["C", 0.1667, 0.5, 0.068], ["C", 0.3333, 0.8333, 0.068], ["C", 0.1667, 1.0, 0.068], ["C", 0.3333, 0.3333, 0.068], ["C", 0.5, 0.6667, 0.068], ["C", 0.5, 0.1667, 0.068], ["C", 0.6667, 0.5, 0.068], ["C", 0.8333, 0.8333, 0.068], ["C", 0.6667, 1.0, 0.068], ["C", 0.8333, 0.3333, 0.068], ["C", 0.0, 0.6667, 0.068], ["C", 0.0, 0.1667, 0.068], ["Si", 0.1667, 0.5, 0.109], ["Si", 0.3333, 0.8333, 0.109], ["Si", 0.1667, 1.0, 0.109], ["Si", 0.3333, 0.3333, 0.109], ["Si", 0.5, 0.6667, 0.109], ["Si", 0.5, 0.1667, 0.109], ["Si", 0.6667, 0.5, 0.109], ["Si", 0.8333, 0.8333, 0.109], ["Si", 0.6667, 1.0, 0.109], ["Si", 0.8333, 0.3333, 0.109], ["Si", 0.0, 0.6667, 0.109], ["Si", 0.0, 0.1667, 0.109], ["C", 0.1667, 0.6667, 0.1226], ["C", 0.3333, 0.0, 0.1226], ["C", 0.1667, 0.1667, 0.1226], ["C", 0.3333, 0.5, 0.1226], ["C", 0.5, 0.8333, 0.1226], ["C", 0.5, 0.3333, 0.1226], ["C", 0.6667, 0.6667, 0.1226], ["C", 0.8333, 0.0, 0.1226], ["C", 0.6667, 0.1667, 0.1226], ["C", 0.8333, 0.5, 0.1226], ["C", 0.0, 0.8333, 0.1226], ["C", 0.0, 0.3333, 0.1226], ["Si", 0.1667, 0.6667, 0.1635], ["Si", 0.3333, 0.0, 0.1635], ["Si", 0.1667, 0.1667, 0.1635], ["Si", 0.3333, 0.5, 0.1635], ["Si", 0.5, 0.8333, 0.1635], ["Si", 0.5, 0.3333, 0.1635], ["Si", 0.6667, 0.6667, 0.1635], ["Si", 0.8333, 0.0, 0.1635], ["Si", 0.6667, 0.1667, 0.1635], ["Si", 0.8333, 0.5, 0.1635], ["Si", 0.0, 0.8333, 0.1635], ["Si", 0.0, 0.3333, 0.1635], ["C", 1.0, 0.5, 0.177], ["C", 0.1667, 0.8333, 0.177], ["C", 0.0, 0.0, 0.177], ["C", 0.1667, 0.3333, 0.177], ["C", 0.3333, 0.6667, 0.177], ["C", 0.3333, 0.1667, 0.177], ["C", 0.5, 0.5, 0.177], ["C", 0.6667, 0.8333, 0.177], ["C", 0.5, 1.0, 0.177], ["C", 0.6667, 0.3333, 0.177], ["C", 0.8333, 0.6667, 0.177], ["C", 0.8333, 0.1667, 0.177], ["Si", 1.0, 0.5, 0.2179], ["Si", 0.1667, 0.8333, 0.2179], ["Si", 0.0, 0.0, 0.2179], ["Si", 0.1667, 0.3333, 0.2179], ["Si", 0.3333, 0.6667, 0.2179], ["Si", 0.3333, 0.1667, 0.2179], ["Si", 0.5, 0.5, 0.2179], ["Si", 0.6667, 0.8333, 0.2179], ["Si", 0.5, 1.0, 0.2179], ["Si", 0.6667, 0.3333, 0.2179], ["Si", 0.8333, 0.6667, 0.2179], ["Si", 0.8333, 0.1667, 0.2179], ["C", 0.1667, 0.6667, 0.2316], ["C", 0.3333, 0.0, 0.2316], ["C", 0.1667, 0.1667, 0.2316], ["C", 0.3333, 0.5, 0.2316], ["C", 0.5, 0.8333, 0.2316], ["C", 0.5, 0.3333, 0.2316], ["C", 0.6667, 0.6667, 0.2316], ["C", 0.8333, 0.0, 0.2316], ["C", 0.6667, 0.1667, 0.2316], ["C", 0.8333, 0.5, 0.2316], ["C", 0.0, 0.8333, 0.2316], ["C", 0.0, 0.3333, 0.2316], ["H", 0.1667, 0.6667, 0.2548], ["H", 0.3333, 0.0, 0.2548], ["H", 0.1667, 0.1667, 0.2548], ["H", 0.3333, 0.5, 0.2548], ["H", 0.5, 0.8333, 0.2548], ["H", 0.5, 0.3333, 0.2548], ["H", 0.6667, 0.6667, 0.2548], ["H", 0.8333, 0.0, 0.2548], ["H", 0.6667, 0.1667, 0.2548], ["H", 0.8333, 0.5, 0.2548], ["H", 0.0, 0.8333, 0.2548], ["H", 0.0, 0.3333, 0.2548], ["O", 0.8032, 0.3737, 0.9194], ["O", 0.8712, 0.7138, 0.845], ["Ta", 0.1452, 0.5447, 0.6597], ["O", 0.1772, 0.8662, 0.8768], ["Ta", 0.5646, 0.3899, 0.7198], ["O", 0.5534, 0.9705, 0.8571], ["O", 0.6784, 0.3486, 0.9659], ["O", 0.435, 0.3537, 0.7553], ["O", 0.3096, 0.6684, 0.6301], ["O", 0.8703, 0.26, 0.7473], ["O", 0.5154, 0.1559, 0.9116], ["Ta", 0.5172, 0.1528, 0.656], ["O", 0.5925, 0.0804, 0.6811], ["O", 0.3513, 0.0541, 0.7845], ["Ta", 0.9424, 0.3894, 0.8425], ["O", 0.069, 0.4893, 0.8703], ["O", 0.8252, 0.6935, 0.6291], ["O", 0.7506, 0.5289, 0.7224], ["O", 0.5187, 0.2975, 0.6829], ["Ta", 0.0525, 0.1562, 0.8742], ["O", 0.0244, 0.0373, 0.9627], ["O", 0.3136, 0.5658, 0.6808], ["Ca", 0.4105, 0.9922, 0.7208], ["O", 0.5552, 0.2218, 0.7415], ["O", 0.9344, 0.7523, 0.7774], ["O", 0.3334, 0.1565, 0.6297], ["Ta", 0.9902, 0.1844, 0.656], ["O", 0.1458, 0.0883, 0.8443], ["O", 0.4614, 0.4816, 0.708], ["Ta", 0.3867, 0.2906, 0.8487], ["O", 0.9864, 0.8523, 0.6768], ["Ca", 0.5073, 0.8331, 0.6632], ["Ta", 0.2125, 0.2194, 0.939], ["Ca", 0.6805, 0.6768, 0.8753], ["O", 0.4356, 0.8053, 0.7129], ["O", 0.9878, 0.5157, 0.9625], ["Ta", 0.0559, 0.8849, 0.8526], ["O", 0.1374, 0.8647, 0.8169], ["Ta", 0.8132, 0.5414, 0.937], ["Ta", 0.5059, 0.2579, 0.7804], ["O", 0.7526, 0.303, 0.8577], ["Ta", 0.8177, 0.1939, 0.782], ["O", 0.562, 0.6962, 0.7508], ["O", 0.3762, 0.2984, 0.8083], ["Ca", 0.8162, 0.976, 0.932], ["O", 0.1702, 0.8591, 0.9637], ["O", 0.9868, 0.3169, 0.8049], ["O", 0.4902, 0.9984, 0.6281], ["Ta", 0.1565, 0.9881, 0.6563], ["Ca", 0.1288, 0.5019, 0.9246], ["O", 0.1083, 0.6563, 0.6827], ["O", 0.5477, 0.4574, 0.8567], ["Ta", 0.6049, 0.1346, 0.8764], ["O", 0.6658, 0.5607, 0.9199], ["O", 0.8553, 0.1731, 0.6271], ["O", 0.7138, 0.0964, 0.9076], ["Ta", 0.664, 0.1875, 0.9389], ["O", 0.5283, 0.5055, 0.969], ["O", 0.6806, 0.7033, 0.8104], ["Ta", 0.8186, 0.6224, 0.806], ["O", 0.6486, 0.3, 0.6294], ["O", 0.972, 0.6986, 0.9169], ["O", 0.3322, 0.1968, 0.9666], ["O", 0.2058, 0.0631, 0.9166], ["O", 0.158, 0.3304, 0.9658], ["O", 0.5199, 0.0382, 0.9644], ["Ta", 0.8001, 0.8195, 0.6567], ["O", 0.0244, 0.3497, 0.6763], ["O", 0.9392, 0.9438, 0.8793], ["O", 0.6666, 0.4513, 0.7913], ["O", 0.5031, 0.5075, 0.6282], ["Ca", 0.9803, 0.703, 0.7143], ["O", 0.4441, 0.1492, 0.8547], ["O", 0.1706, 0.8852, 0.7399], ["O", 0.3183, 0.0142, 0.6769], ["Ca", 0.3837, 0.9297, 0.825], ["O", 0.358, 0.6423, 0.9621], ["Ca", 0.2135, 0.3303, 0.7737], ["O", 0.1582, 0.8579, 0.6276], ["O", 0.0455, 0.2023, 0.9137], ["O", 0.0014, 0.0064, 0.6279], ["O", 0.6555, 0.8022, 0.9637], ["O", 0.6484, 0.1962, 0.794], ["Ta", 0.1661, 0.8531, 0.9223], ["O", 0.1005, 0.0833, 0.7724], ["O", 0.5763, 0.7431, 0.9089], ["O", 0.0118, 0.5071, 0.628], ["Ta", 0.1381, 0.9378, 0.776], ["O", 0.1584, 0.3334, 0.6289], ["O", 0.6768, 0.846, 0.6278], ["Ta", 0.4986, 0.6112, 0.9388], ["O", 0.4587, 0.7982, 0.7995], ["O", 0.3427, 0.4197, 0.9244], ["Ca", 0.3649, 0.3867, 0.6626], ["O", 0.834, 0.6655, 0.9683], ["O", 0.2605, 0.7563, 0.9186], ["Ta", 0.6146, 0.7961, 0.7852], ["O", 0.9224, 0.5285, 0.8188], ["O", 0.8106, 0.161, 0.9631], ["O", 0.9298, 0.1974, 0.855], ["O", 0.15, 0.1572, 0.6713], ["O", 0.2457, 0.321, 0.8688], ["O", 0.6518, 0.7252, 0.6806], ["Ta", 0.4008, 0.6189, 0.7209], ["O", 0.2528, 0.5179, 0.7455], ["O", 0.7631, 0.9926, 0.7814], ["O", 0.8496, 0.0109, 0.673]]}, "structure_after_r2scan": {"lattice_angstrom": [[9.228, 5.328, 0.0], [-9.228, 5.328, 0.0], [0.0, 0.0, 46.21]], "sites_fractional": [["Si", 0.9975, 0.4987, 0.5926], ["Si", 0.1627, 0.8337, 0.5919], ["Si", 0.998, 0.9984, 0.5914], ["Si", 0.1646, 0.3333, 0.5929], ["Si", 0.3262, 0.6631, 0.5937], ["Si", 0.3328, 0.1645, 0.5932], ["Si", 0.4994, 0.5009, 0.5938], ["Si", 0.6656, 0.8316, 0.5921], ["Si", 0.4956, 0.995, 0.5918], ["Si", 0.6617, 0.3261, 0.5941], ["Si", 0.8285, 0.667, 0.5936], ["Si", 0.834, 0.1655, 0.5918], ["C", 0.1632, 0.6669, 0.5794], ["C", 0.3314, 0.9988, 0.5788], ["C", 0.1664, 0.1663, 0.5799], ["C", 0.3304, 0.4992, 0.5798], ["C", 0.4963, 0.8288, 0.58], ["C", 0.4984, 0.3313, 0.5801], ["C", 0.6648, 0.6661, 0.5788], ["C", 0.8321, 0.9985, 0.5787], ["C", 0.665, 0.1627, 0.5795], ["C", 0.8286, 0.4975, 0.5813], ["C", 0.9962, 0.8314, 0.5788], ["C", 0.9989, 0.3332, 0.5788], ["Si", 0.1662, 0.6667, 0.5386], ["Si", 0.333, 0.0, 0.5383], ["Si", 0.1671, 0.167, 0.5387], ["Si", 0.3327, 0.4999, 0.539], ["Si", 0.499, 0.8318, 0.5387], ["Si", 0.4997, 0.3328, 0.5391], ["Si", 0.6664, 0.6665, 0.5385], ["Si", 0.8331, 0.9994, 0.5382], ["Si", 0.6664, 0.1661, 0.5386], ["Si", 0.8319, 0.4994, 0.5393], ["Si", 0.9989, 0.8327, 0.5383], ["Si", 0.0001, 0.3335, 0.5384], ["C", 0.1667, 0.5, 0.525], ["C", 0.3333, 0.8333, 0.525], ["C", 0.1667, 1.0, 0.525], ["C", 0.3333, 0.3333, 0.525], ["C", 0.5, 0.6667, 0.525], ["C", 0.5, 0.1667, 0.525], ["C", 0.6667, 0.5, 0.525], ["C", 0.8333, 0.8333, 0.525], ["C", 0.6667, 1.0, 0.525], ["C", 0.8333, 0.3333, 0.525], ["C", 0.0, 0.6667, 0.525], ["C", 0.0, 0.1667, 0.525], ["Si", 0.1667, 0.5, 0.4841], ["Si", 0.3333, 0.8333, 0.4841], ["Si", 0.1667, 1.0, 0.4841], ["Si", 0.3333, 0.3333, 0.4841], ["Si", 0.5, 0.6667, 0.4841], ["Si", 0.5, 0.1667, 0.4841], ["Si", 0.6667, 0.5, 0.4841], ["Si", 0.8333, 0.8333, 0.4841], ["Si", 0.6667, 1.0, 0.4841], ["Si", 0.8333, 0.3333, 0.4841], ["Si", 0.0, 0.6667, 0.4841], ["Si", 0.0, 0.1667, 0.4841], ["C", 0.1667, 0.6667, 0.4704], ["C", 0.3333, 0.0, 0.4704], ["C", 0.1667, 0.1667, 0.4704], ["C", 0.3333, 0.5, 0.4704], ["C", 0.5, 0.8333, 0.4704], ["C", 0.5, 0.3333, 0.4704], ["C", 0.6667, 0.6667, 0.4704], ["C", 0.8333, 0.0, 0.4704], ["C", 0.6667, 0.1667, 0.4704], ["C", 0.8333, 0.5, 0.4704], ["C", 0.0, 0.8333, 0.4704], ["C", 0.0, 0.3333, 0.4704], ["Si", 0.1667, 0.6667, 0.4296], ["Si", 0.3333, 0.0, 0.4296], ["Si", 0.1667, 0.1667, 0.4296], ["Si", 0.3333, 0.5, 0.4296], ["Si", 0.5, 0.8333, 0.4296], ["Si", 0.5, 0.3333, 0.4296], ["Si", 0.6667, 0.6667, 0.4296], ["Si", 0.8333, 0.0, 0.4296], ["Si", 0.6667, 0.1667, 0.4296], ["Si", 0.8333, 0.5, 0.4296], ["Si", 0.0, 0.8333, 0.4296], ["Si", 0.0, 0.3333, 0.4296], ["C", 1.0, 0.5, 0.4161], ["C", 0.1667, 0.8333, 0.4161], ["C", 0.0, 0.0, 0.4161], ["C", 0.1667, 0.3333, 0.4161], ["C", 0.3333, 0.6667, 0.4161], ["C", 0.3333, 0.1667, 0.4161], ["C", 0.5, 0.5, 0.4161], ["C", 0.6667, 0.8333, 0.4161], ["C", 0.5, 1.0, 0.4161], ["C", 0.6667, 0.3333, 0.4161], ["C", 0.8333, 0.6667, 0.4161], ["C", 0.8333, 0.1667, 0.4161], ["Si", 1.0, 0.5, 0.3751], ["Si", 0.1667, 0.8333, 0.3751], ["Si", 0.0, 0.0, 0.3751], ["Si", 0.1667, 0.3333, 0.3751], ["Si", 0.3333, 0.6667, 0.3751], ["Si", 0.3333, 0.1667, 0.3751], ["Si", 0.5, 0.5, 0.3751], ["Si", 0.6667, 0.8333, 0.3751], ["Si", 0.5, 1.0, 0.3751], ["Si", 0.6667, 0.3333, 0.3751], ["Si", 0.8333, 0.6667, 0.3751], ["Si", 0.8333, 0.1667, 0.3751], ["C", 0.1667, 0.6667, 0.3614], ["C", 0.3333, 0.0, 0.3614], ["C", 0.1667, 0.1667, 0.3614], ["C", 0.3333, 0.5, 0.3614], ["C", 0.5, 0.8333, 0.3614], ["C", 0.5, 0.3333, 0.3614], ["C", 0.6667, 0.6667, 0.3614], ["C", 0.8333, 0.0, 0.3614], ["C", 0.6667, 0.1667, 0.3614], ["C", 0.8333, 0.5, 0.3614], ["C", 0.0, 0.8333, 0.3614], ["C", 0.0, 0.3333, 0.3614], ["H", 0.1667, 0.6667, 0.3383], ["H", 0.3333, 0.0, 0.3383], ["H", 0.1667, 0.1667, 0.3383], ["H", 0.3333, 0.5, 0.3383], ["H", 0.5, 0.8333, 0.3383], ["H", 0.5, 0.3333, 0.3383], ["H", 0.6667, 0.6667, 0.3383], ["H", 0.8333, 0.0, 0.3383], ["H", 0.6667, 0.1667, 0.3383], ["H", 0.8333, 0.5, 0.3383], ["H", 0.0, 0.8333, 0.3383], ["H", 0.0, 0.3333, 0.3383], ["Si", 0.0003, 0.4992, 0.0001], ["Si", 0.1725, 0.8366, 0.9986], ["Si", 0.0069, 0.0049, 0.999], ["Si", 0.1641, 0.3308, 0.0016], ["Si", 0.3342, 0.6643, 0.999], ["Si", 0.3361, 0.1703, 0.0019], ["Si", 0.5063, 0.4992, 0.0022], ["Si", 0.6628, 0.8262, 0.9991], ["Si", 0.5043, 0.0058, 0.0004], ["Si", 0.6722, 0.3369, 0.0015], ["Si", 0.837, 0.6672, 0.001], ["Si", 0.8331, 0.1645, 0.9995], ["C", 0.1697, 0.6677, 0.0122], ["C", 0.3359, 0.0022, 0.0134], ["C", 0.1684, 0.1676, 0.015], ["C", 0.3355, 0.4991, 0.0134], ["C", 0.4996, 0.8336, 0.0124], ["C", 0.5041, 0.3332, 0.0146], ["C", 0.6701, 0.6673, 0.0146], ["C", 0.8334, 0.9963, 0.0118], ["C", 0.6705, 0.169, 0.0144], ["C", 0.8365, 0.5019, 0.0146], ["C", 0.0049, 0.8364, 0.0124], ["C", 0.999, 0.3322, 0.0139], ["Si", 0.1676, 0.6672, 0.0538], ["Si", 0.3335, 1.0, 0.0544], ["Si", 0.1664, 0.1663, 0.055], ["Si", 0.3335, 0.4999, 0.0545], ["Si", 0.4996, 0.8332, 0.0539], ["Si", 0.5009, 0.3332, 0.0551], ["Si", 0.6676, 0.6672, 0.0549], ["Si", 0.8332, 0.9989, 0.0537], ["Si", 0.6677, 0.1674, 0.0548], ["Si", 0.8338, 0.5001, 0.0549], ["Si", 0.0011, 0.8341, 0.0539], ["Si", 0.9991, 0.3328, 0.0545], ["C", 0.1667, 0.5, 0.068], ["C", 0.3333, 0.8333, 0.068], ["C", 0.1667, 1.0, 0.068], ["C", 0.3333, 0.3333, 0.068], ["C", 0.5, 0.6667, 0.068], ["C", 0.5, 0.1667, 0.068], ["C", 0.6667, 0.5, 0.068], ["C", 0.8333, 0.8333, 0.068], ["C", 0.6667, 1.0, 0.068], ["C", 0.8333, 0.3333, 0.068], ["C", 0.0, 0.6667, 0.068], ["C", 0.0, 0.1667, 0.068], ["Si", 0.1667, 0.5, 0.109], ["Si", 0.3333, 0.8333, 0.109], ["Si", 0.1667, 1.0, 0.109], ["Si", 0.3333, 0.3333, 0.109], ["Si", 0.5, 0.6667, 0.109], ["Si", 0.5, 0.1667, 0.109], ["Si", 0.6667, 0.5, 0.109], ["Si", 0.8333, 0.8333, 0.109], ["Si", 0.6667, 1.0, 0.109], ["Si", 0.8333, 0.3333, 0.109], ["Si", 0.0, 0.6667, 0.109], ["Si", 0.0, 0.1667, 0.109], ["C", 0.1667, 0.6667, 0.1226], ["C", 0.3333, 0.0, 0.1226], ["C", 0.1667, 0.1667, 0.1226], ["C", 0.3333, 0.5, 0.1226], ["C", 0.5, 0.8333, 0.1226], ["C", 0.5, 0.3333, 0.1226], ["C", 0.6667, 0.6667, 0.1226], ["C", 0.8333, 0.0, 0.1226], ["C", 0.6667, 0.1667, 0.1226], ["C", 0.8333, 0.5, 0.1226], ["C", 0.0, 0.8333, 0.1226], ["C", 0.0, 0.3333, 0.1226], ["Si", 0.1667, 0.6667, 0.1635], ["Si", 0.3333, 0.0, 0.1635], ["Si", 0.1667, 0.1667, 0.1635], ["Si", 0.3333, 0.5, 0.1635], ["Si", 0.5, 0.8333, 0.1635], ["Si", 0.5, 0.3333, 0.1635], ["Si", 0.6667, 0.6667, 0.1635], ["Si", 0.8333, 0.0, 0.1635], ["Si", 0.6667, 0.1667, 0.1635], ["Si", 0.8333, 0.5, 0.1635], ["Si", 0.0, 0.8333, 0.1635], ["Si", 0.0, 0.3333, 0.1635], ["C", 1.0, 0.5, 0.177], ["C", 0.1667, 0.8333, 0.177], ["C", 0.0, 0.0, 0.177], ["C", 0.1667, 0.3333, 0.177], ["C", 0.3333, 0.6667, 0.177], ["C", 0.3333, 0.1667, 0.177], ["C", 0.5, 0.5, 0.177], ["C", 0.6667, 0.8333, 0.177], ["C", 0.5, 1.0, 0.177], ["C", 0.6667, 0.3333, 0.177], ["C", 0.8333, 0.6667, 0.177], ["C", 0.8333, 0.1667, 0.177], ["Si", 1.0, 0.5, 0.2179], ["Si", 0.1667, 0.8333, 0.2179], ["Si", 0.0, 0.0, 0.2179], ["Si", 0.1667, 0.3333, 0.2179], ["Si", 0.3333, 0.6667, 0.2179], ["Si", 0.3333, 0.1667, 0.2179], ["Si", 0.5, 0.5, 0.2179], ["Si", 0.6667, 0.8333, 0.2179], ["Si", 0.5, 1.0, 0.2179], ["Si", 0.6667, 0.3333, 0.2179], ["Si", 0.8333, 0.6667, 0.2179], ["Si", 0.8333, 0.1667, 0.2179], ["C", 0.1667, 0.6667, 0.2316], ["C", 0.3333, 0.0, 0.2316], ["C", 0.1667, 0.1667, 0.2316], ["C", 0.3333, 0.5, 0.2316], ["C", 0.5, 0.8333, 0.2316], ["C", 0.5, 0.3333, 0.2316], ["C", 0.6667, 0.6667, 0.2316], ["C", 0.8333, 0.0, 0.2316], ["C", 0.6667, 0.1667, 0.2316], ["C", 0.8333, 0.5, 0.2316], ["C", 0.0, 0.8333, 0.2316], ["C", 0.0, 0.3333, 0.2316], ["H", 0.1667, 0.6667, 0.2548], ["H", 0.3333, 0.0, 0.2548], ["H", 0.1667, 0.1667, 0.2548], ["H", 0.3333, 0.5, 0.2548], ["H", 0.5, 0.8333, 0.2548], ["H", 0.5, 0.3333, 0.2548], ["H", 0.6667, 0.6667, 0.2548], ["H", 0.8333, 0.0, 0.2548], ["H", 0.6667, 0.1667, 0.2548], ["H", 0.8333, 0.5, 0.2548], ["H", 0.0, 0.8333, 0.2548], ["H", 0.0, 0.3333, 0.2548], ["O", 0.8283, 0.3505, 0.9215], ["O", 0.8548, 0.6826, 0.8424], ["Ta", 0.1451, 0.5307, 0.6579], ["O", 0.1555, 0.8145, 0.8776], ["Ta", 0.5501, 0.3597, 0.7193], ["O", 0.5297, 0.8959, 0.8577], ["O", 0.6844, 0.3445, 0.9654], ["O", 0.4086, 0.2994, 0.7546], ["O", 0.3077, 0.6605, 0.6294], ["O", 0.905, 0.1814, 0.7504], ["O", 0.5314, 0.1659, 0.9129], ["Ta", 0.5151, 0.1398, 0.6553], ["O", 0.5897, 0.0669, 0.6802], ["O", 0.3384, 0.994, 0.7786], ["Ta", 0.9023, 0.3198, 0.8471], ["O", 0.0386, 0.4237, 0.8733], ["O", 0.8243, 0.6866, 0.6287], ["O", 0.7351, 0.5006, 0.7229], ["O", 0.5202, 0.2897, 0.6809], ["Ta", 0.0551, 0.1139, 0.8753], ["O", 0.0287, 0.029, 0.9634], ["O", 0.3159, 0.5507, 0.6786], ["Ca", 0.3841, 0.9533, 0.721], ["O", 0.5414, 0.1858, 0.7371], ["O", 0.919, 0.6943, 0.7797], ["O", 0.3307, 0.1506, 0.6296], ["Ta", 0.9859, 0.1733, 0.6557], ["O", 0.1412, 0.0449, 0.8442], ["O", 0.4371, 0.4443, 0.7087], ["Ta", 0.383, 0.2293, 0.8501], ["O", 0.9832, 0.8411, 0.676], ["Ca", 0.5004, 0.8171, 0.6619], ["Ta", 0.2055, 0.2026, 0.9401], ["Ca", 0.6565, 0.6205, 0.8728], ["O", 0.4363, 0.7863, 0.7118], ["O", 0.9942, 0.4966, 0.9653], ["Ta", 0.045, 0.8408, 0.8519], ["O", 0.1349, 0.8218, 0.8166], ["Ta", 0.8523, 0.5344, 0.9368], ["Ta", 0.4894, 0.206, 0.7777], ["O", 0.7138, 0.2071, 0.8618], ["Ta", 0.8019, 0.1253, 0.7829], ["O", 0.5528, 0.6627, 0.7492], ["O", 0.3805, 0.2286, 0.8097], ["Ca", 0.8215, 0.9581, 0.9342], ["O", 0.1908, 0.8526, 0.9632], ["O", 0.941, 0.2589, 0.8082], ["O", 0.485, 0.9873, 0.6274], ["Ta", 0.1539, 0.98, 0.6558], ["Ca", 0.0704, 0.4152, 0.9259], ["O", 0.1171, 0.6473, 0.6814], ["O", 0.5518, 0.3936, 0.8556], ["Ta", 0.5585, 0.0404, 0.8821], ["O", 0.7484, 0.5628, 0.9096], ["O", 0.8529, 0.1663, 0.627], ["O", 0.6908, 0.0476, 0.9123], ["Ta", 0.6658, 0.1792, 0.9398], ["O", 0.5266, 0.503, 0.9668], ["O", 0.6386, 0.6161, 0.8097], ["Ta", 0.7947, 0.5621, 0.8067], ["O", 0.646, 0.2908, 0.6292], ["O", 0.0418, 0.6596, 0.9216], ["O", 0.3325, 0.1903, 0.9666], ["O", 0.2022, 0.0445, 0.9163], ["O", 0.1484, 0.315, 0.9663], ["O", 0.5211, 0.0348, 0.9657], ["Ta", 0.7956, 0.8083, 0.6565], ["O", 0.0193, 0.3385, 0.6761], ["O", 0.9416, 0.9059, 0.8806], ["O", 0.6596, 0.3914, 0.7871], ["O", 0.5034, 0.5077, 0.6278], ["Ca", 0.9607, 0.6676, 0.7098], ["O", 0.4155, 0.0729, 0.8581], ["O", 0.1413, 0.8292, 0.7383], ["O", 0.3151, 0.004, 0.6767], ["Ca", 0.3778, 0.8803, 0.8226], ["O", 0.3392, 0.647, 0.9628], ["Ca", 0.1568, 0.2638, 0.7567], ["O", 0.1565, 0.8519, 0.6272], ["O", 0.0369, 0.1738, 0.9141], ["O", 0.001, 0.002, 0.6278], ["O", 0.6403, 0.7951, 0.9639], ["O", 0.6269, 0.128, 0.787], ["Ta", 0.2049, 0.8586, 0.9218], ["O", 0.0862, 0.0293, 0.7721], ["O", 0.5626, 0.6928, 0.9088], ["O", 0.0086, 0.5002, 0.6277], ["Ta", 0.1221, 0.8832, 0.7753], ["O", 0.1562, 0.3294, 0.629], ["O", 0.675, 0.839, 0.6279], ["Ta", 0.4699, 0.6036, 0.9416], ["O", 0.4305, 0.7267, 0.7998], ["O", 0.325, 0.4073, 0.9262], ["Ca", 0.3664, 0.3723, 0.6607], ["O", 0.8394, 0.6584, 0.9658], ["O", 0.3733, 0.8712, 0.9119], ["Ta", 0.5899, 0.7303, 0.7866], ["O", 0.8827, 0.4649, 0.8251], ["O", 0.8182, 0.1538, 0.964], ["O", 0.9269, 0.1446, 0.8556], ["O", 0.1468, 0.1484, 0.6717], ["O", 0.2521, 0.2736, 0.8708], ["O", 0.6495, 0.708, 0.6806], ["Ta", 0.3935, 0.5966, 0.7191], ["O", 0.2376, 0.4947, 0.7418], ["O", 0.7448, 0.9257, 0.7886], ["O", 0.8462, 0.0001, 0.6729]]}, "definitions": "The barrier for holes is the channel's valence edge less the insulator's, and that for electrons is the insulator's conduction edge less the channel's. By our own rule, the glass's valence edge passes over one filled level for every 20 anions, which in oxides usually puts it 0.2 to 0.7 eV under the highest, and with nitrogen can put it further. Its conduction edge passes over up to as many empty levels that are spread over fewer than ten atoms.", "run_times": ["r²SCAN and HSE06 on the channel's crystal (8 atoms): 8 s on 16 vCPUs (Intel Xeon).", "melt, quench and vibrations of the glass with PET-MAD, 6 runs (104 atoms): 1,608 to 1,800 s each on 4 vCPUs (AMD EPYC).", "r²SCAN relaxation of the glass in the DFT code, 6 runs (104 atoms): 127 to 1,175 s each on 16 vCPUs (AMD EPYC, Intel Xeon).", "levels of the glass in the DFT code, once with HSE06 and twice with dielectric-dependent PBE0, 6 runs (104 atoms): 307 to 960 s each on 16 vCPUs (AMD EPYC, Intel Xeon).", "melt and quench of the insulator on the channel with PET-MAD, 10 runs (275 atoms): 1,009 to 2,356 s each on 16 vCPUs (AMD EPYC).", "r²SCAN relaxation of the stack in the DFT code, 10 runs (371 atoms): 223 to 1,055 s each on 16 vCPUs (AMD EPYC, Intel Xeon)."]}